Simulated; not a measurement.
{"formula": "V4Ir5Al", "space_group": "P4/mmm", "property": "magnetic moments under pressure", "method": {"name": "r²SCAN, from cells of slightly less and more volume with the shape and atoms relaxed, at 0 K", "program": "dft", "known_error": "In our tests of r²SCAN on three strongly magnetic metals, the net moment's fall with pressure was within 12% of the measured one in two of them, but three times too small in YFe₂, and in 29 crystals whose d ln m/d ln V was 1 or more, another meta-GGA found no magnetic order in half, and typically differed by a factor of two in the rest."}, "notes": ["The values leave out spin–orbit coupling.", "The remaining notes are on the crystal's structure and ground state.", "r²SCAN can give a metal moments that are too large, or that the real one lacks, and can choose the wrong order."], "caution": "The crystal's structure or ground state is in some doubt; see the notes after the results.", "structure": {"cell": {"a": 2.787, "c": 17.642}, "sites": [["V", "2g", 0, 0, 0.1015], ["V", "2g", 0, 0, 0.3053], ["Ir", "1c", 0.5, 0.5, 0], ["Ir", "2h", 0.5, 0.5, 0.2023], ["Ir", "2h", 0.5, 0.5, 0.4045], ["Al", "1b", 0, 0, 0.5]], "relaxed_in": "r²SCAN", "starting_structure": "a calculated one from the Alexandria database"}, "values": {"log_moment_slope_with_log_volume": 4.5, "hydrostatic_bulk_modulus_GPa": 268}, "ground_state": {"method": "r²SCAN", "program": "dft", "energy_above_hull_meV_per_atom": 36, "magnetic_order": "antiferromagnetic"}, "notes_on_the_results": {"notes": ["With 2% less and more volume (steps of 0.02 in ln V), and the shape and atoms relaxed, in the same magnetic order, the pressure changes by +5.62 and −5.12 GPa, which is a bulk modulus of 268 GPa. Each 1% of volume changes a by 0.34% and c by 0.33%.", "The integral of the spin density's size, which is 0.36 μB per atom, changes by −9.11% when squeezed and by +8.91% when stretched, so d ln m/d ln V is 4.50.", "The remaining notes are on the crystal's structure and ground state.", "In its magnetic order, a distortion shifts atoms by up to 0.02 Å, which is averaged out in the structure that is given."]}, "run_times": {"this_property": ["r²SCAN relaxation in a fixed cell, 8 runs (40 atoms, 180 k-points, spin-polarised): from 77 s (2 steps) to 3.6 min (4 steps) on 16 vCPUs, summing to 20 min."]}}